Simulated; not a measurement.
{"formula": "CaLaGa3S7", "space_group": "P2_1", "property": "electric field gradients and quadrupole couplings", "method": {"name": "r²SCAN", "program": "dft", "known_error": "In our tests on 74 crystals, 83 quadrupole couplings of various elements lay typically 10% from the measured ones, and within 25% four times in five, though small ones can be far off."}, "notes": ["The gradients are for atoms at rest. Vzz is the tensor's principal value of largest size. A coupling is the size of eQVzz/h, for the isotope's tabulated quadrupole moment Q (Stone, IAEA, INDC(NDS)-0833, 2021). A site's number counts its element's sites in the structure's order.", "The remaining notes are on the crystal's structure and ground state.", "The gap in r²SCAN is typically 20 to 30% too narrow, by our tests."], "caution": "Some of these results are doubtful; see the notes after them.", "values": {"sites": {"Ca": {"Vzz_1e21_V_per_m2": -2.39, "asymmetry": 0.23, "isotope": "43Ca", "quadrupole_coupling_size_MHz": 2.36, "highest_NQR_line_MHz": 0.502}, "La": {"Vzz_1e21_V_per_m2": -9.88, "asymmetry": 0.87, "isotope": "139La", "quadrupole_coupling_size_MHz": 49.2, "highest_NQR_line_MHz": 9.7}, "Ga1": {"Vzz_1e21_V_per_m2": -5.8, "asymmetry": 0.28, "Vzz_axis": "towards a neighbouring S", "isotope": "69Ga", "quadrupole_coupling_size_MHz": 24.0, "highest_NQR_line_MHz": 12.1}, "Ga2": {"Vzz_1e21_V_per_m2": -5.81, "asymmetry": 0.47, "Vzz_axis": "towards a neighbouring S", "isotope": "69Ga", "quadrupole_coupling_size_MHz": 24.0, "highest_NQR_line_MHz": 12.4}, "Ga3": {"Vzz_1e21_V_per_m2": -2.47, "asymmetry": 0.24, "Vzz_axis": "at 28° to its shortest bond (to S)", "isotope": "69Ga", "quadrupole_coupling_size_MHz": 10.2, "highest_NQR_line_MHz": 5.16}, "S1": {"Vzz_1e21_V_per_m2": 10.3, "asymmetry": 0.17, "isotope": "33S", "quadrupole_coupling_size_MHz": 17.2, "highest_NQR_line_MHz": 8.66}, "S2": {"Vzz_1e21_V_per_m2": 10.7, "asymmetry": 0.41, "isotope": "33S", "quadrupole_coupling_size_MHz": 17.9, "highest_NQR_line_MHz": 9.21}, "S3": {"Vzz_1e21_V_per_m2": -7.62, "asymmetry": 0.76, "isotope": "33S", "quadrupole_coupling_size_MHz": 12.8, "highest_NQR_line_MHz": 6.99}, "S4": {"Vzz_1e21_V_per_m2": -7.03, "asymmetry": 0.54, "isotope": "33S", "quadrupole_coupling_size_MHz": 11.8, "highest_NQR_line_MHz": 6.18}, "S5": {"Vzz_1e21_V_per_m2": -9.25, "asymmetry": 0.53, "isotope": "33S", "quadrupole_coupling_size_MHz": 15.5, "highest_NQR_line_MHz": 8.12}, "S6": {"Vzz_1e21_V_per_m2": -9.92, "asymmetry": 0.66, "isotope": "33S", "quadrupole_coupling_size_MHz": 16.7, "highest_NQR_line_MHz": 8.9}, "S7": {"Vzz_1e21_V_per_m2": -6.41, "asymmetry": 0.95, "isotope": "33S", "quadrupole_coupling_size_MHz": 10.8, "highest_NQR_line_MHz": 6.15}}}, "structure": {"cell": {"a": 6.238, "b": 9.572, "c": 9.63, "beta": 88.98}, "sites": [["Ca", "2a", 0.0386, 0, 0.4218], ["La", "2a", -0.0022, 0.2984, 0.1021], ["Ga", "2a", 0.4534, 0.4969, 0.8986], ["Ga", "2a", 0.4632, 0.7924, 0.5996], ["Ga", "2a", 0.5077, 0.1473, 0.7578], ["S", "2a", 0.184, 0.292, 0.3908], ["S", "2a", 0.1927, 0.0032, 0.1079], ["S", "2a", 0.276, 0.9823, 0.683], ["S", "2a", 0.2497, 0.5739, 0.0856], ["S", "2a", 0.2729, 0.2959, 0.8565], ["S", "2a", 0.2773, 0.7439, 0.4042], ["S", "2a", 0.2954, 0.623, 0.7284]], "relaxed_in": "r²SCAN", "starting_structure": "a calculated one from the Materials Project"}, "ground_state": {"method": "r²SCAN", "program": "dft", "energy_above_hull_meV_per_atom": 13, "magnetic_order": "none"}, "notes_on_the_results": {"notes": ["By Löwdin's projections, Ga1's p orbital along the axis of Vzz holds 0.61 electrons, and the two across it 0.55 each on average; Ga2's p orbital along the axis of Vzz holds 0.61 electrons, and the two across it 0.55 each on average; Ga3's p orbital along the axis of Vzz holds 0.58 electrons, and the two across it 0.56 each on average. These counts move charge from anions to cations, so they compare only between sites with like neighbours, and to about 0.03 electron. In our tests an imbalance of under 0.2 electron followed the gradient poorly.", "Where the asymmetry is near 1, Vzz's sign and axis say little."]}, "run_times": {"this_property": ["r²SCAN single point with electric field gradients (24 atoms, 72 k-points): 21 s on 16 vCPUs (AMD EPYC).", "r²SCAN single point (24 atoms, 72 k-points): 34 s on 16 vCPUs (AMD EPYC).", "Together these used 15 vCPU-minutes."]}}